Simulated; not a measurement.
{"formula": "MnRh5Pt6", "space_group": "Immm", "property": "Bader charges", "method": {"name": "r²SCAN, with Bader's analysis of the density", "program": "our DFT code", "known_error": "In our tests on over 100 crystals, our DFT code's and VASP's mean charges of an element differed by 0.01 e in the median, and by about 0.3 e at most, in perchlorates, where our DFT code's match a calculation with all the electrons."}, "notes": ["Sites are numbered by element in the order of the structure's list, and are given only where an element's atoms differ by 0.05 e or more.", "A Bader charge is not an oxidation state: in a salt it's usually smaller, and in an alloy it also counts how the atoms share the space.", "Our own script averages the atoms' charges, and gives any maximum of the density on a bond between two like atoms of a non-metal or metalloid to those atoms.", "Electrons between the atoms, as in an electride, count as an atom's unless the density has a maximum there.", "The values leave out spin–orbit coupling.", "The remaining notes are on the crystal's structure and ground state.", "The magnetic orders were compared without spin–orbit coupling, which is strong on Rh, and can change which is lowest.", "r²SCAN can give a metal moments that are too large, or that the real one lacks, and can choose the wrong order."], "structure": {"cell": {"a": 3.87, "b": 7.773, "c": 11.604}, "sites": [["Mn", "2a", 0, 0, 0], ["Rh", "2d", 0.5, 0, 0.5], ["Rh", "4i", 0, 0, 0.3362], ["Rh", "4j", 0.5, 0, 0.1659], ["Pt", "4h", 0, 0.2527, 0.5], ["Pt", "8l", 0, 0.2475, 0.1669]], "relaxed_in": "r²SCAN", "starting_structure": "a calculated one from the Alexandria database"}, "values": {"mean_charges_e": {"Mn": 1.05, "Rh": 0.15, "Pt": -0.3}, "charges_of_unlike_sites_e": {"Rh1": 0.23, "Rh2": 0.17, "Rh3": 0.08, "Pt1": -0.34, "Pt2": -0.28}, "mean_basin_volumes_Å3": {"Mn": 9.5, "Rh": 13.7, "Pt": 16.1}}, "ground_state": {"method": "r²SCAN", "program": "our DFT code", "energy_above_hull_meV_per_atom": 37, "magnetic_order": "antiferromagnetic"}, "run_times": {"this_property": ["Our DFT code, r²SCAN single point with Bader charges (24 atoms, 270 k-points, spin-polarised): 3.0 min on 16 vCPUs (Intel Xeon)."]}}